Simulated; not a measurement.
{"material": "HfRu on InAs(001)", "family": "metallic compounds on III–V and II–VI semiconductors", "design": {"semiconductor": "InAs", "face": "(001)", "contact": "HfRu"}, "name": "HfRu on InAs(001)", "semiconductor": "InAs", "semiconductor_face": "(001)", "contact": "HfRu", "contact_structure": "relaxed from COD 1538250", "contact_space_group": "Pm-3m", "spin": "none, so any magnetic order is left out", "terminating_element": null, "segregated_element": null, "method": "Periodic cells of alternating semiconductor and contact, each with two interfaces and its own orientation of the contact, which takes the strain. The learned potential PET-MAD chose each cell's endings and arrangement. Our DFT code then relaxed all but the semiconductor's middle in r²SCAN (PAW, 480 eV). A barrier joins r²SCAN's Fermi level to the bulk's HSE06 band edges through the electrostatic potential in that middle, with spin–orbit coupling in the valence edge. It and the interface energy are means of the cell's two interfaces. The interface energy is against the bulk semiconductor and the strained contact, whose strain energy is the learned potential's, at the chemical potentials given, which are in the middle of any range that is left free, and against the pure element for any added atoms. That with no reservoir has each cell at the potentials that favour it least, of those that the two crystals allow. A relaxation has settled once its forces are under 0.12 eV/Å and the next step promises under 0.03 eV, or once they are under 0.35 eV/Å and two steps have gained under 0.03 eV.", "check_against_measurements": {"summary": "This method failed its comparison with measurements on such contacts. Against 47 published barriers of cleanly laid contacts on III–V crystals, nearly all pure metals and two on an antimony-covered face, it was 0.30 eV off (root mean square), and 0.19 eV too low on average. The difference between two contacts on one crystal was 0.22 eV off, which is worse than the 0.17 eV of predicting none, though the difference between two semiconductors under one metal did beat that. These compounds, the ordered alloys and interface energies are unchecked. So these values are this method's, and aren't known to be a real contact's.", "properties": {}}, "notes": ["with one cell, the barrier is that of the arrangement found, and another search could give a different one", "arsenic's chemical potential is against its layers as r²SCAN relaxed them, which lie much further apart than in grey arsenic", "every interface is clean and at 0 K; the search lets the outer 3 to 4 Å of each crystal mix, which for a reactive metal can take up most or all of the contact, as that may be only 11 Å thick", "the search is short and can miss the lowest arrangement, and the barriers have no image lowering or band bending", "the k-mesh is shifted to leave out the zone's centre, so states at a band's very edge aren't sampled; a negative barrier means that the Fermi level lies in the band, and its size is rough", "VASP supplied the band edges' small steps from the k-mesh to the true extrema, and the spin–orbit shift"], "caution": "Some of these results are doubtful; see the notes after them.", "electron_barrier_eV": -0.42, "hole_barrier_eV": 0.67, "hse06_band_gap_eV": 0.25, "interface_energy_J_per_m2": 0.88, "interface_energy_with_no_reservoir_J_per_m2": 1.81, "values_are": "means over the cells", "cells_without_a_result": 0, "barrier_standard_error_eV": 0.14, "barrier_standard_error_is": "from the 0.14 eV by which such a contact's cells usually scatter", "chemical_potentials_against_the_elements_eV": {"In": -0.39, "As": -0.39, "Hf": -0.86, "Ru": -0.86}, "cells": [{"contact_face": "(100)", "contact_strains_percent": [-0.4, -0.4], "area_angstrom2": 93.3, "formula": "As43Hf45In35Ru36", "electron_barrier_eV": -0.42, "hole_barrier_eV": 0.67, "interface_energy_J_per_m2": 0.88, "rough_electron_barriers_at_the_semiconductors_upper_and_lower_faces_from_the_field_in_its_middle_eV": [-0.37, -0.47], "k_mesh": [4, 4, 1], "largest_force_eV_per_angstrom": 0.053, "relaxation_settled": true, "thickest_mixed_layer_angstrom": 0.0, "contact_atoms": 81, "contact_atoms_over_3.6_angstrom_from_the_semiconductors": 53, "structure_from_the_learned_potential": {"lattice_angstrom": [[4.319, 8.638, 0.0], [-8.638, 4.319, 0.0], [2.929, 1.059, 38.345]], "species": ["Hf", "Hf", "Hf", "Hf", "Hf", "Hf", "Hf", "Hf", "Hf", "Ru", "Ru", "Ru", "Ru", "Ru", "Ru", "Ru", "Ru", "Ru", "Hf", "Hf", "Hf", "Hf", "Hf", "Hf", "Hf", "Hf", "Hf", "As", "As", "As", "As", "As", "As", "As", "In", "In", "In", "In", "In", "As", "As", "As", "As", "As", "In", "In", "In", "In", "In", "As", "As", "As", "As", "As", "In", "In", "In", "In", "In", "As", "As", "As", "As", "As", "In", "In", "In", "In", "In", "As", "As", "As", "As", "As", "In", "In", "In", "In", "In", "As", "As", "As", "As", "As", "In", "In", "In", "In", "In", "As", "As", "As", "As", "As", "In", "In", "In", "In", "In", "As", "As", "As", "As", "As", "As", "Hf", "Hf", "Hf", "Hf", "Hf", "Hf", "Hf", "Hf", "Hf", "Ru", "Ru", "Ru", "Ru", "Ru", "Ru", "Ru", "Ru", "Ru", "Hf", "Hf", "Hf", "Hf", "Hf", "Hf", "Hf", "Hf", "Hf", "Ru", "Ru", "Ru", "Ru", "Ru", "Ru", "Ru", "Ru", "Ru", "Hf", "Hf", "Hf", "Hf", "Hf", "Hf", "Hf", "Hf", "Hf", "Ru", "Ru", "Ru", "Ru", "Ru", "Ru", "Ru", "Ru", "Ru"], "cartesian_positions_angstrom": [[0.984, 9.944, -15.393], [3.876, 8.506, -15.383], [-1.896, 4.198, -15.356], [-3.335, 8.506, -15.334], [0.996, 2.759, -15.331], [2.424, 5.631, -15.326], [-1.89, 11.381, -15.332], [-0.462, 7.071, -15.32], [-4.776, 5.631, -15.298], [1.694, 7.78, -13.802], [-6.92, 4.902, -13.746], [-1.148, 9.226, -13.73], [-1.165, 2.001, -13.707], [-4.068, 3.448, -13.709], [-4.055, 10.686, -13.682], [-2.615, 6.346, -13.677], [0.281, 4.94, -13.676], [-5.52, 7.796, -13.648], [1.084, 9.838, -12.156], [3.88, 8.515, -12.136], [-1.884, 4.122, -12.145], [-3.312, 8.577, -12.07], [0.972, 2.68, -12.038], [2.39, 5.804, -12.021], [-1.933, 11.296, -11.971], [-4.899, 5.561, -11.916], [-0.431, 7.249, -11.901], [-2.637, 6.318, -10.949], [0.221, 4.876, -10.751], [-3.978, 3.264, -10.738], [-5.504, 7.93, -10.736], [-7.165, 4.777, -10.405], [2.032, 8.101, -10.149], [-1.977, 9.47, -9.902], [-4.07, 8.616, -8.453], [0.034, 8.629, -8.373], [4.17, 8.62, -8.361], [-0.684, 4.33, -8.244], [-3.525, 4.269, -8.249], [0.025, 10.79, -6.866], [-4.31, 6.456, -6.958], [-4.343, 10.756, -6.916], [-0.008, 2.156, -6.895], [0.001, 6.477, -6.878], [2.16, 6.478, -5.344], [-2.16, 2.16, -5.344], [-2.16, 6.478, -5.344], [-2.16, 10.797, -5.344], [-6.478, 6.478, -5.344], [2.16, 8.638, -3.818], [-2.16, 4.319, -3.818], [-2.16, 8.638, -3.818], [-6.478, 4.319, -3.818], [2.16, 4.319, -3.818], [-4.319, 8.638, -2.29], [0.0, 0.0, -2.29], [0.0, 4.319, -2.29], [0.0, 8.638, -2.29], [-4.319, 4.319, -2.29], [-4.319, 10.797, -0.764], [0.0, 2.16, -0.764], [0.0, 6.478, -0.764], [-4.319, 2.16, -0.764], [-4.319, 6.478, -0.764], [-2.16, 6.478, 0.764], [-2.16, 10.797, 0.764], [-6.478, 6.478, 0.764], [2.16, 6.478, 0.764], [-2.16, 2.16, 0.764], [-2.16, 8.638, 2.29], [-6.478, 4.319, 2.29], [2.16, 4.319, 2.29], [2.16, 8.638, 2.29], [-2.16, 4.319, 2.29], [0.0, 4.319, 3.818], [0.0, 8.638, 3.818], [-4.319, 4.319, 3.818], [-4.319, 8.638, 3.818], [4.319, 8.638, 3.818], [0.0, 6.478, 5.344], [-4.319, 2.16, 5.344], [-4.319, 6.478, 5.344], [-4.319, 10.797, 5.344], [0.0, 2.16, 5.344], [-6.491, 6.475, 6.798], [2.147, 6.582, 6.889], [-2.153, 2.11, 6.852], [-2.131, 6.448, 6.877], [-2.172, 10.85, 6.833], [2.046, 4.312, 8.305], [-2.081, 8.691, 8.373], [-6.653, 4.367, 8.398], [-2.017, 4.239, 8.435], [2.34, 8.689, 8.55], [-4.341, 4.41, 9.595], [-4.364, 8.601, 9.63], [0.079, 9.076, 9.868], [0.14, 3.39, 9.917], [0.122, 0.37, 10.399], [-4.155, 6.496, 11.297], [-5.222, 10.273, 11.523], [-5.53, 3.074, 11.673], [0.192, 7.374, 12.007], [-2.548, 1.613, 12.006], [-1.12, 4.53, 12.109], [-0.233, 2.231, 13.039], [2.54, 8.046, 13.183], [-6.014, 5.39, 13.186], [-0.506, 9.594, 13.2], [1.162, 5.219, 13.199], [-2.044, 6.699, 13.219], [-3.349, 3.797, 13.224], [-4.683, 8.26, 13.245], [-3.279, 11.136, 13.247], [-2.555, 1.632, 14.79], [0.316, 7.392, 14.816], [-6.834, 7.407, 14.813], [-1.105, 4.507, 14.825], [-8.293, 4.527, 14.844], [-2.594, 8.877, 14.848], [-5.444, 3.105, 14.923], [-4.013, 5.942, 14.934], [-5.444, 10.311, 14.954], [-0.39, 2.356, 16.431], [-0.406, 9.558, 16.49], [2.472, 8.129, 16.49], [1.035, 5.239, 16.489], [-1.839, 6.677, 16.503], [-3.267, 3.79, 16.501], [-6.152, 5.256, 16.506], [-3.28, 11.021, 16.528], [-4.714, 8.134, 16.531], [-2.557, 8.846, 18.145], [0.315, 7.402, 18.116], [-5.441, 10.289, 18.158], [-3.993, 5.967, 18.144], [-1.117, 4.52, 18.108], [-6.878, 7.408, 18.122], [-5.435, 3.084, 18.137], [-2.558, 1.641, 18.093], [-8.319, 4.531, 18.118], [-1.842, 6.687, 19.764], [1.039, 5.247, 19.746], [-4.719, 8.128, 19.766], [-3.28, 3.806, 19.749], [-0.399, 2.366, 19.716], [-6.158, 5.249, 19.741], [-0.402, 9.566, 19.751], [2.479, 8.129, 19.75], [-3.28, 11.009, 19.764], [-2.56, 8.847, 21.399], [0.314, 7.408, 21.386], [-5.442, 10.29, 21.394], [-3.996, 5.966, 21.369], [-1.122, 4.528, 21.37], [-6.877, 7.411, 21.361], [-5.438, 3.084, 21.372], [-2.565, 1.647, 21.35], [-8.32, 4.528, 21.343]]}, "structure_relaxed_in_r2scan": {"lattice_angstrom": [[4.319, 8.638, 0.0], [-8.638, 4.319, 0.0], [2.924, 1.096, 38.3]], "species": ["Hf", "Hf", "Hf", "Hf", "Hf", "Hf", "Hf", "Hf", "Hf", "Ru", "Ru", "Ru", "Ru", "Ru", "Ru", "Ru", "Ru", "Ru", "Hf", "Hf", "Hf", "Hf", "Hf", "Hf", "Hf", "Hf", "Hf", "As", "As", "As", "As", "As", "As", "As", "In", "In", "In", "In", "In", "As", "As", "As", "As", "As", "In", "In", "In", "In", "In", "As", "As", "As", "As", "As", "In", "In", "In", "In", "In", "As", "As", "As", "As", "As", "In", "In", "In", "In", "In", "As", "As", "As", "As", "As", "In", "In", "In", "In", "In", "As", "As", "As", "As", "As", "In", "In", "In", "In", "In", "As", "As", "As", "As", "As", "In", "In", "In", "In", "In", "As", "As", "As", "As", "As", "As", "Hf", "Hf", "Hf", "Hf", "Hf", "Hf", "Hf", "Hf", "Hf", "Ru", "Ru", "Ru", "Ru", "Ru", "Ru", "Ru", "Ru", "Ru", "Hf", "Hf", "Hf", "Hf", "Hf", "Hf", "Hf", "Hf", "Hf", "Ru", "Ru", "Ru", "Ru", "Ru", "Ru", "Ru", "Ru", "Ru", "Hf", "Hf", "Hf", "Hf", "Hf", "Hf", "Hf", "Hf", "Hf", "Ru", "Ru", "Ru", "Ru", "Ru", "Ru", "Ru", "Ru", "Ru"], "cartesian_positions_angstrom": [[1.008, 9.919, -15.398], [3.902, 8.484, -15.4], [-1.872, 4.17, -15.361], [-3.306, 8.485, -15.328], [1.024, 2.73, -15.339], [2.455, 5.605, -15.352], [-1.866, 11.362, -15.333], [-0.435, 7.046, -15.355], [-4.746, 5.61, -15.287], [1.731, 7.763, -13.818], [-6.889, 4.891, -13.727], [-1.13, 9.198, -13.737], [-1.139, 2.0, -13.745], [-4.025, 3.431, -13.709], [-4.027, 10.656, -13.715], [-2.59, 6.318, -13.7], [0.307, 4.914, -13.728], [-5.475, 7.781, -13.674], [1.074, 9.849, -12.173], [3.851, 8.494, -12.194], [-1.856, 4.1, -12.176], [-3.24, 8.575, -12.082], [0.985, 2.651, -12.084], [2.45, 5.748, -12.103], [-1.929, 11.314, -12.002], [-4.824, 5.568, -11.954], [-0.35, 7.136, -12.096], [-2.539, 6.33, -10.917], [0.27, 4.829, -10.72], [-3.973, 3.249, -10.711], [-5.466, 7.904, -10.73], [-7.176, 4.768, -10.482], [2.043, 8.092, -10.189], [-2.068, 9.613, -9.819], [-4.076, 8.643, -8.41], [0.018, 8.655, -8.45], [4.159, 8.639, -8.406], [-0.689, 4.352, -8.215], [-3.524, 4.272, -8.22], [0.019, 10.775, -6.851], [-4.319, 6.46, -6.933], [-4.354, 10.792, -6.885], [-0.004, 2.172, -6.881], [-0.002, 6.528, -6.875], [2.16, 6.478, -5.344], [-2.16, 2.16, -5.344], [-2.16, 6.478, -5.344], [-2.16, 10.797, -5.344], [-6.478, 6.478, -5.344], [2.16, 8.638, -3.818], [-2.16, 4.319, -3.818], [-2.16, 8.638, -3.818], [-6.478, 4.319, -3.818], [2.16, 4.319, -3.818], [-4.319, 8.638, -2.29], [0.0, 0.0, -2.29], [0.0, 4.319, -2.29], [0.0, 8.638, -2.29], [-4.319, 4.319, -2.29], [-4.319, 10.797, -0.764], [0.0, 2.16, -0.764], [0.0, 6.478, -0.764], [-4.319, 2.16, -0.764], [-4.319, 6.478, -0.764], [-2.16, 6.478, 0.764], [-2.16, 10.797, 0.764], [-6.478, 6.478, 0.764], [2.16, 6.478, 0.764], [-2.16, 2.16, 0.764], [-2.16, 8.638, 2.29], [-6.478, 4.319, 2.29], [2.16, 4.319, 2.29], [2.16, 8.638, 2.29], [-2.16, 4.319, 2.29], [0.0, 4.319, 3.818], [0.0, 8.638, 3.818], [-4.319, 4.319, 3.818], [-4.319, 8.638, 3.818], [4.319, 8.638, 3.818], [0.0, 6.478, 5.344], [-4.319, 2.16, 5.344], [-4.319, 6.478, 5.344], [-4.319, 10.797, 5.344], [0.0, 2.16, 5.344], [-6.484, 6.435, 6.828], [2.149, 6.556, 6.922], [-2.157, 2.074, 6.884], [-2.138, 6.43, 6.886], [-2.173, 10.816, 6.858], [2.012, 4.278, 8.31], [-2.11, 8.644, 8.365], [-6.664, 4.322, 8.426], [-2.028, 4.233, 8.434], [2.311, 8.652, 8.569], [-4.349, 4.376, 9.632], [-4.388, 8.554, 9.645], [0.029, 9.211, 9.877], [0.104, 3.271, 9.885], [0.096, 0.288, 10.498], [-4.158, 6.465, 11.358], [-5.231, 10.188, 11.564], [-5.544, 3.121, 11.844], [0.244, 7.381, 12.002], [-2.525, 1.655, 11.972], [-1.059, 4.566, 12.115], [-0.262, 2.281, 13.19], [2.561, 8.091, 13.196], [-6.051, 5.396, 13.26], [-0.461, 9.595, 13.194], [1.215, 5.242, 13.267], [-1.998, 6.74, 13.27], [-3.305, 3.85, 13.25], [-4.68, 8.217, 13.311], [-3.318, 11.094, 13.29], [-2.519, 1.67, 14.823], [0.332, 7.417, 14.859], [-6.835, 7.43, 14.868], [-1.078, 4.544, 14.877], [-8.284, 4.542, 14.876], [-2.552, 8.888, 14.876], [-5.442, 3.141, 14.883], [-3.99, 5.976, 14.942], [-5.434, 10.314, 14.966], [-0.376, 2.381, 16.467], [-0.381, 9.587, 16.457], [2.491, 8.153, 16.486], [1.054, 5.265, 16.501], [-1.818, 6.704, 16.507], [-3.254, 3.816, 16.488], [-6.137, 5.267, 16.516], [-3.265, 11.035, 16.525], [-4.695, 8.147, 16.55], [-2.53, 8.867, 18.127], [0.333, 7.432, 18.104], [-5.421, 10.313, 18.141], [-3.971, 5.988, 18.134], [-1.098, 4.546, 18.104], [-6.862, 7.429, 18.115], [-5.41, 3.1, 18.104], [-2.548, 1.663, 18.078], [-8.304, 4.554, 18.106], [-1.824, 6.708, 19.745], [1.058, 5.267, 19.722], [-4.7, 8.147, 19.745], [-3.263, 3.827, 19.719], [-0.384, 2.388, 19.698], [-6.14, 5.269, 19.716], [-0.382, 9.587, 19.717], [2.497, 8.149, 19.718], [-3.26, 11.029, 19.73], [-2.533, 8.86, 21.365], [0.329, 7.428, 21.35], [-5.424, 10.297, 21.352], [-3.976, 5.984, 21.347], [-1.112, 4.553, 21.347], [-6.861, 7.431, 21.332], [-5.415, 3.095, 21.334], [-2.549, 1.668, 21.319], [-8.303, 4.544, 21.309]]}}], "notes_on_the_results": {"notes": ["in cell 1 the two interfaces together are rich in the semiconductor's anions, as the search could choose among a face's endings and add atoms; a real contact with fewer to draw on could have another barrier", "at electron barriers under 0.11 eV the Fermi level is inside r²SCAN's own conduction band, whose electrons may hold the barrier up", "the search could add or remove atoms at the chemical potentials given, as if from a reservoir, and the interface energy includes what that gained; had the two crystals been their only source, with pure elements left over, the same cells would give 1.81 J/m², or less if those elements reacted in turn"]}, "run_times": ["structure search with the learned potential PET-MAD, 5 runs (66 to 174 atoms): 348 to 947 s each on 16 vCPUs (AMD EPYC).", "r²SCAN relaxation in our DFT code (159 atoms): 624 s on 16 vCPUs (Intel Xeon).", "r²SCAN single point in our DFT code (159 atoms): 1,655 s on 60 vCPUs (Intel Xeon)."]}